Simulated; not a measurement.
{"formula": "RaMn2O(PO4)2", "space_group": "C2", "property": "magnetocrystalline anisotropy and orbital moments", "method": {"name": "r²SCAN with spin–orbit coupling, in the projected form, by second variation, without the spins' canting", "program": "dft", "known_error": "Our tests hardly cover such a crystal, and so don't give its error. r²SCAN has no unique form for spins that can tilt. On 60 random magnets with small cells, in the DFT code but with older PAW data and coarser k-meshes, the spin–orbit part in its multicollinear form, which we trust less, differed from the projected form's by a median of 21%, and had the other sign for 6."}, "notes": ["These values belong to the calculated collinear order, which may well not be the real one, and another order would have others.", "The anisotropy field is 2K/M, the magnetic hardness is √(K/μ₀M²), and the bound on the energy product is for a coercivity as large as that field.", "With so heavy an element, second variation can be a third off a self-consistent result.", "The anisotropy is for 0 K, and includes the dipolar energy. We haven't tested the orbital moments against measurements.", "An element's sites are numbered as they come in the structure.", "The remaining notes are on the crystal's structure and ground state.", "Nearly all the compounds of Ra from which the hull is built are copies of like elements' compounds, so a missing competing phase is likelier than usual.", "In our tests on oxides, the gap in r²SCAN with a U missed measured ones by 0.5 eV on average, and was about as often too wide as too narrow.", "r²SCAN+U can choose the wrong magnetic order, or give one to a crystal that really has none."], "caution": "Some of these results are doubtful; see the notes after them.", "values": {"anisotropy_constant_MJ_per_m3": 0.34, "anisotropy_energy_meV_per_magnetic_atom": 0.2, "easy_axis": "b", "hard_axis": "[0.40 0 1]", "direction_is_clear_of_the_known_error": null, "anisotropy_field_T": 1.7, "magnetic_hardness_parameter": 1.33, "bound_on_the_energy_product_kJ_per_m3": 47, "spin_magnetisation_T": 0.49, "orbital_moments_μB": {"spins along b": {"Mn": -0.014, "O1": -0.004}, "spins along [1 0 −0.39]": {"Mn": -0.008, "O1": -0.003}}}, "structure": {"cell": {"a": 9.133, "b": 5.115, "c": 8.222, "beta": 96.49}, "sites": [["Ra", "2a", 0, 0, 0], ["Mn", "4c", 0.1357, 0.5294, 0.6332], ["P", "4c", 0.179, 0.4933, 0.264], ["O", "2b", 0, 0.715, 0.5], ["O", "4c", 0.0122, 0.4755, 0.2028], ["O", "4c", 0.2071, 0.3857, 0.4406], ["O", "4c", 0.2302, 0.7756, 0.2409], ["O", "4c", 0.2351, 0.8033, 0.8339]], "relaxed_in": "r²SCAN+U (U = 1.7 eV on Mn)", "starting_structure": "a guess, made by putting other elements into another crystal's structure, with its cell estimated from like compounds, by learned potentials and a fit to DFT's volumes"}, "ground_state": {"method": "r²SCAN+U", "program": "dft", "energy_above_hull_meV_per_atom": 26, "magnetic_order": "ferromagnetic", "kind_of_order_is_decided_in_this_method": false}, "notes_on_the_results": {"notes": ["These values may be far off, even in sign, since it is an insulator whose Mn has 4 of one spin's d orbitals, and none of the other's, over 80% full.", "Spin–orbit coupling is added to the collinear state by second variation. In r²SCAN the spin moments within atomic spheres are Mn 3.22, O1 −0.03, O5 0.03 μB. This calculation leaves out the U, so its moments and gap differ from the ground state's. Without spin–orbit coupling, and on a rough k-mesh, the gap is about 1.8 eV.", "The easiest direction comes out as b. Spins along [1 0 −0.39] cost 0.201 meV per magnetic atom more, and along [0.40 0 1], the hardest, 0.317. The barrier between the first two is K = 0.337 MJ/m³. In our tests on insulators semilocal functionals have missed by as much as this K, so which direction is easiest is in some doubt.", "In meV per magnetic atom, the energy along [1 0 −0.39] less that along b is made of +0.209 from spin–orbit coupling in second variation and −0.008 from the dipolar fields between the atoms (without a sample's shape). Half the change in each element's spin–orbit energy is Ra +0.002, Mn +0.213, P −0.001, O −0.004. That splits what two elements cause together equally between them, and would add up to the first part if second order were exact.", "Orbital moments are means over a site's atoms, projected on orthogonalised (Löwdin) atomic orbitals, in second variation, and positive where parallel to the atom's spin.", "The dipolar part is summed over the spin density of the run without spin–orbit coupling. It leaves out each atom's field on itself, taking an atom to be all the points that lie nearest to it. With touching spheres as the atoms, it would be +0.003 meV per magnetic atom, in place of −0.008.", "In its projected form, r²SCAN sees the spin density only along the direction that is being tested, so a tilt of the spins away from that direction has no exchange field. Symmetry lets the spins cant when they lie along some of these directions. The projected form leaves out the energy of that canting, which can exceed the whole anisotropy, and reverse its sign. Second variation in the multicollinear form, which includes canting but can also give an ion a false anisotropy, above all one of spin ½, would make the whole energy along [1 0 −0.39] less that along b +0.245 meV per magnetic atom, in place of +0.201.", "The finest k-mesh has 512 points, with a smearing of 0.05 eV. The directions are compared by their free energies at that smearing. The PAW data and the cutoff, of 594 eV, are the defaults of the DFT code.", "The remaining notes are on the crystal's structure and ground state.", "The magnetic order is undecided, since the lowest states are too close to rank with confidence."]}, "run_times": {"this_property": ["r²SCAN single point (14 atoms, 64 k-points, spin-polarised): 20 s on 4 vCPUs (Intel Xeon).", "NumPy and SciPy, dipolar sum over the spin density: 8 s on 4 vCPUs (Intel Xeon).", "r²SCAN single point with force-theorem magnetic anisotropy, continued from the converged state, 3 runs (14 atoms, 64 k-points, spin-polarised): from 47 s to 3.4 min (512-point k-mesh for the non-self-consistent bands) on 4 vCPUs (Intel Xeon), summing to 6.8 min.", "Together these used 29 vCPU-minutes."]}}